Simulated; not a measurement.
{"formula": "NbRhIrPt", "space_group": "Pmmm", "property": "Bader charges", "method": {"name": "r²SCAN, with Bader's analysis of the density", "program": "our DFT code", "known_error": "In our tests on over 100 crystals, our DFT code's and VASP's mean charges of an element differed by 0.01 e in the median, and by about 0.3 e at most, in perchlorates, where our DFT code's match a calculation with all the electrons."}, "notes": ["A Bader charge is not an oxidation state: in a salt it's usually smaller, and in an alloy it also counts how the atoms share the space.", "Our own script averages the atoms' charges, and gives any maximum of the density on a bond between two like atoms of a non-metal or metalloid to those atoms.", "Electrons between the atoms, as in an electride, count as an atom's unless the density has a maximum there.", "The values leave out spin–orbit coupling."], "values": {"mean_charges_e": {"Nb": 1.64, "Rh": -0.29, "Ir": -0.63, "Pt": -0.72}, "mean_basin_volumes_Å3": {"Nb": 11.5, "Rh": 14.6, "Ir": 16.8, "Pt": 16.8}}, "structure": {"cell": {"a": 3.842, "b": 3.932, "c": 3.957}, "sites": [["Nb", "1a", 0, 0, 0], ["Rh", "1d", 0.5, 0, 0.5], ["Ir", "1f", 0.5, 0.5, 0], ["Pt", "1g", 0, 0.5, 0.5]], "relaxed_in": "r²SCAN", "starting_structure": "a calculated one from the Alexandria database"}, "ground_state": {"method": "r²SCAN", "program": "our DFT code", "energy_above_hull_meV_per_atom": 30, "magnetic_order": "none"}, "run_times": {"this_property": ["Our DFT code, r²SCAN single point with Bader charges (4 atoms, 3,456 k-points): 32 s on 4 vCPUs (AMD EPYC)."]}}